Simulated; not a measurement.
{"formula": "LaFeSb2", "space_group": "Pmma", "property": "Mössbauer parameters", "of": {"nucleus": "121Sb"}, "method": {"name": "r²SCAN", "program": "dft", "known_error": "In our tests its isomer shifts missed 16 measured ones by 0.5 mm/s on average, and its quadrupole couplings missed 83 measured ones of various elements, three of them Sb's, by 10% in the median."}, "notes": ["The parameters are for atoms at rest. Velocities are for the γ ray of 37.13 keV. The coupling is eQVzz, for the ground level's tabulated quadrupole moment Q of −543 mb (Stone, IAEA, INDC(NDS)-0833, 2021). A site's number counts its element's sites in the structure's order.", "The hyperfine field rests on the calculated magnetic order, leaves out its orbital and dipolar parts, and isn't given as a value. At Sb in Pd₂MnSb it was 15% too large (Phys. Rev. C 13, OSTI 7362589).", "The isomer shift is against InSb, from the density at the nucleus by a straight line that is fitted to the measured shifts of 16 sites. In our tests that line put InSb itself at +0.47 mm/s, and not at zero. How well it ranks similar crystals hasn't been tested.", "Spin–orbit coupling is left out, which can move the gradients at and beside Sb. In our tests it moved some heavy elements' by next to nothing, and Bi's in Bi₂Se₃ by over half.", "The gradients are those of the magnetic state, whose order, uneven filling of the orbitals or slight distortion can give a site a gradient or an asymmetry that the structure's symmetry forbids.", "Where the asymmetry is near 1, the signs and Vzz's axis say little.", "The remaining notes are on the crystal's structure and ground state.", "r²SCAN puts the magnetic metals Cr, Fe and Co too low in energy beside many of their compounds, so one that has been made can seem unstable, most of all where that element is among its competing phases.", "r²SCAN can give a metal moments that are too large, or that the real one lacks, and can choose the wrong order."], "caution": "Some of these results are doubtful; see the notes after them.", "structure": {"cell": {"a": 6.076, "b": 6.141, "c": 10.972}, "sites": [["La", "2e", 0.25, 0, 0.2624], ["La", "2f", 0.25, 0.5, 0.7317], ["Fe", "4g", 0, 0.2887, 0], ["Sb", "2e", 0.25, 0, 0.8689], ["Sb", "2f", 0.25, 0.5, 0.1627], ["Sb", "4h", 0, 0.2472, 0.5]], "relaxed_in": "r²SCAN", "starting_structure": "a calculated one from the Open Quantum Materials Database"}, "values": {"sites": {"Sb1": {"isomer_shift_mm_per_s": 1.59, "quadrupole_coupling_mm_per_s": 1.59, "Vzz_1e21_V_per_m2": -3.63, "asymmetry": 0.64, "Vzz_axis": "along a", "contact_hyperfine_field_T": null}, "Sb2": {"isomer_shift_mm_per_s": 1.56, "quadrupole_coupling_mm_per_s": 0.42, "Vzz_1e21_V_per_m2": -0.97, "asymmetry": 0.86, "Vzz_axis": "along b", "contact_hyperfine_field_T": null}, "Sb3": {"isomer_shift_mm_per_s": -0.9, "quadrupole_coupling_mm_per_s": 16.61, "Vzz_1e21_V_per_m2": -37.9, "asymmetry": 0.0, "Vzz_axis": "along c", "contact_hyperfine_field_T": null}}, "mean_isomer_shift_mm_per_s": 0.34}, "ground_state": {"method": "r²SCAN", "program": "dft", "energy_above_hull_meV_per_atom": 78, "magnetic_order": "antiferromagnetic"}, "notes_on_the_results": {"notes": ["At Sb1 the calculation gives a contact hyperfine field of zero.", "At Sb2, a coarser mesh of k-points changes the quadrupole coupling by 0.03 mm/s.", "At Sb2 the calculation gives a contact hyperfine field of size 5.3 T.", "At Sb3 the calculation gives a contact hyperfine field of size 0.5 T.", "By Löwdin's projections, Sb1's valence shell holds 1.61 s and 4.04 p electrons, of which the p orbital along the axis of Vzz holds 1.35 electrons, and the two across it 1.34 each on average; Sb2's valence shell holds 1.55 s and 3.93 p electrons, of which the p orbital along the axis of Vzz holds 1.31 electrons, and the two across it 1.31 each on average; Sb3's valence shell holds 1.64 s and 3.41 p electrons, of which the p orbital along the axis of Vzz holds 1.39 electrons, and the two across it 1.01 each on average. These counts move charge from anions to cations, so they compare only between sites with like neighbours, and to about 0.03 electron. In our tests such counts followed large changes of a gradient, but not always those of about 10%. In a few test crystals an s electron was worth about −19 mm/s of shift, and a p electron +1.", "The remaining notes are on the crystal's structure and ground state.", "The crystal's relaxation began in space group P4/nmm with 8 atoms in the primitive cell, and didn't keep that symmetry.", "Against the structure on which the magnetic orders were first compared, the lowest one's relaxation strains the crystal by up to 1.5% and shifts atoms by up to 0.23 Å."]}, "run_times": {"this_property": ["r²SCAN single point with electric field gradients, 2 runs (32 atoms, spin-polarised): 2.3 min (72 k-points) and 2.6 min (144 k-points) on 16 vCPUs (Intel Xeon).", "r²SCAN single point (32 atoms, 128 k-points, spin-polarised): 7.2 min on 16 vCPUs (Intel Xeon).", "Together these used 3.2 vCPU-hours."]}}